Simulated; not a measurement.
{"formula": "Y5Si2Sb", "space_group": "I4/mcm", "property": "magnetic ground state among collinear orders", "method": {"name": "r²SCAN", "program": "dft", "known_error": "On metals with no moment on V to Ni or in an f shell in our tests, it told rightly whether a magnet has a net moment or is an antiferromagnet in 4 of 7, gave moments to 7 of 18 that have no magnetic order, and made weak magnets' moments several times too large. Its competing phases and elements may have used any of our builds. Put on one zero, their energies agreed within 0.13 meV per atom in nine of ten, but about one magnetic run in fifty ended in another state."}, "notes": ["The moments are spins alone, and a site's is that within a sphere whose radius is about 0.4 of its atom's shortest bond.", "A label such as Y1 counts that element's sites, in the structure's order.", "The values with spin–orbit coupling rest on a further run, with no atom moved and the spins started along c. All the others leave it out.", "The polarisation is averaged over about 0.1 eV.", "r²SCAN can give a metal moments that are too large, or that the real one lacks, and can choose the wrong order."], "caution": "Some of these results are doubtful; see the notes after them.", "structure": {"cell": {"a": 7.782, "c": 13.63}, "sites": [["Y", "4c", 0, 0, 0], ["Y", "16l", 0.159, 0.659, 0.1402], ["Si", "8h", 0.3562, 0.8562, 0], ["Sb", "4a", 0, 0, 0.25]], "relaxed_in": "r²SCAN", "starting_structure": "a calculated one from the Alexandria database"}, "values": {"magnetic_order": "ferromagnetic", "kind_of_order_is_decided_in_this_method": true, "net_moment_μB_per_formula_unit": 1.9, "magnetisation_T": 0.11, "site_moments_μB": {"Y1": 0.23, "Y2": 0.14, "Si": -0.04, "Sb": -0.05}, "spin_polarisation_at_fermi_level_percent": 57, "with_spin_orbit": {"sizes_of_spin_moments_μB": {"Y": 0.16}, "net_spin_moment_μB_per_formula_unit": 1.98}, "without_it_on_the_same_k_points": {"sizes_of_spin_moments_μB": {"Y": 0.16}, "net_spin_moment_μB_per_formula_unit": 1.98}, "list_of_orders": [{"order": "parallel spins", "energy_meV_per_magnetic_atom": 0}, {"order": "spins opposed in none of the Y1–Y2 pairs at 3.50 Å, 1/3 of the Y2–Y2 pairs at 3.50 Å and none of the Y1–Y1 pairs at 6.81 Å", "energy_meV_per_magnetic_atom": 6.2}, {"order": "spins opposed in 1/4 of the Y1–Y2 pairs at 3.50 Å, half of the Y2–Y2 pairs at 3.50 Å and half of the Y1–Y1 pairs at 6.81 Å", "energy_meV_per_magnetic_atom": 10.2}]}, "ground_state": {"method": "r²SCAN", "program": "dft", "energy_above_hull_meV_per_atom": 34}, "notes_on_the_results": {"notes": ["By their coarse meshes of k-points, the list's energies can be several meV off.", "This is the lowest state found from nine collinear starts. The list's distances and energies, per Y, are from rougher runs with fewer k-points, on the structure relaxed from parallel spins. With the two compared states relaxed and with the full k-points, the best other state of short period (spins opposed in none of the Y1–Y2 pairs at 3.50 Å, all of Y2–Y2 at 3.50 Å and none of Y1–Y1 at 6.81 Å) lies 9.6 meV per Y higher. An order that turns over less often, as with two layers up and two down, or unevenly, as with one spin in four, lies closer to parallel spins, at +5.1 meV per Y with the full k-points, but isn't counted as the best other state. The list leaves out further states, from +11.1 up."]}}